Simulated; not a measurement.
{"step": "chain-C6* → 2 CCC*", "abbreviations": {"chain-C6": "a chain of bare carbon atoms, C6"}, "face": "NiSi₂(111)", "about": "Part of a survey of atoms and small clusters of C, B, Si and P, some with N or O, which a precursor or co-reactant might leave in the thermal atomic layer deposition of NiSi2 on itself. The slab was cut from the crystal at rev-vdW-DF2's lattice (a = 5.437 Å), and is 10.9 Å thick, with its lowest 50% of atoms held and Si outermost. In rev-vdW-DF2 it had the lowest surface energy of 18 endings of 9 low-index faces that aren't polar, each in its smallest cell, at chemical potentials midway between those of the film's equilibria with its two neighbouring solids. In rev-vdW-DF2's tests of this slab with Cl, CO and an adatom, a finer k-mesh than the energies' moved an energy of adsorption by up to 0.02 eV (2.5%), a wider cell (where the site was the same) by 0.009 eV (1.1%), and more held layers by 0.01 eV (1.2%), where the percentages are of those energies' mean size.", "method": "Plane-wave PAW DFT in our DFT code. rev-vdW-DF2 made the structures and vibrations, from starts that learned potentials proposed, and r²SCAN+rVV10, optB88-vdW and RPBE are single points on those structures. optB88-vdW is close kin to rev-vdW-DF2, so their agreement shows little, and RPBE has no dispersion, so it binds large fragments too weakly. A star marks what is adsorbed. Each fragment is alone in its cell on a clean face, where a film that grows is crowded and rough. Energies are electronic, with no zero-point energy unless they say so. The slab is Ni36Si72, with its lowest 54 atoms held, in a cell of 1.15 nm² by 25 Å, with a dipole correction. Its k-mesh is 2×2 shifted for structures and 3×3 shifted for energies, which are extrapolated from a Gaussian smearing of 0.2 eV. Each energy had a search for lower electronic states. rev-vdW-DF2's also tested for a magnet, and the other methods have spin only where it found one. Wavenumbers are with the slab held still, so by the reduced mass the stretch of a bond to one of its atoms is too low, by up to about half where that atom is much the lighter. Reactants and products are each at their lowest found, and apart, from runs that aren't among those timed here. Atoms count as bonded within 1.22 times the sum of their covalent radii plus 0.1 Å, and hollows of different stacking aren't told apart.", "search": "The learned potential PET-MAD began 18 scans and 40 guesses with the bonds half made, and refined the lowest, which it also tried at 24 other places. Another learned potential climbed from 32 copies of the lowest tops. DFT tried 2 of the lowest paths, and a lower one may exist. Moves between sites and conformers are taken to be faster than the step. One calculator jumped between all these structures, which is the likely cause of any warning on its trajectory's energy.", "known_errors": ["Against 15 barriers of small molecules on Ru, Rh, Ir and NiAl, derived from measurements (three are those of functionals that match molecular beams, one of them RPBE), the mean absolute error was 0.41 eV (46% of the mean size) in rev-vdW-DF2, 0.50 (55%) in r²SCAN+rVV10, 0.35 (39%) in optB88-vdW and 0.16 (18%) in RPBE. On average rev-vdW-DF2 put the 7 from the gas 0.56 eV (77%) too low, the 5 splittings on the surface 0.29 eV (31%) too low and the 3 recombinations 0.28 eV (22%) too high. In rev-vdW-DF2, 29 differences between them of over 0.2 eV (0.87 on average) were 58% off, and 86% had the right sign. So rev-vdW-DF2 missed our pass mark (0.2 eV and 25%, with differences under 50% off and 85% right in sign). RPBE met it. Trends between faces are barely tested. No measured case had a halogen, a precursor or a large ligand, or was on Mo or a silicide.", "No measured case had B, Si, P, a bare cluster or a C–C scission, and the error in an energy of formation grows with each atom.", "A random 162 steps were searched again on PET-MAD alone, about three times as hard and from another seed. In rev-vdW-DF2 its top was over 0.1 eV lower (about 14% of a typical barrier) in 24, and that much higher in 11. Only 10 of the lower ones were converged saddles that lead to the products, and those were at most 0.5 eV lower.", "As a test of the program alone, VASP made r²SCAN+rVV10 single points on the same structures for 1099 steps of smaller fragments without spin. Its barriers differed from our DFT code's by a mean 0.004 eV (0.6% of their mean size), and by at most 0.03."], "outcome": "The top is a saddle that was converged on DFT's forces, with a negative curvature along its mode. DFT relaxations from its two sides gave the structures before and after it. Those could stop at 0.05 eV/Å, so either may be a shelf and no true minimum.", "top_above_the_reactants_eV": {"rev-vdW-DF2": 2.45, "r²SCAN+rVV10": 2.19, "optB88-vdW": 2.54, "RPBE": 2.14, "range": "0.40 eV, 17% of their mean size (0.35 eV without RPBE)"}, "reaction_energy_eV": {"rev-vdW-DF2": 1.5, "r²SCAN+rVV10": 1.22, "optB88-vdW": 1.54, "RPBE": 1.06, "range": "0.48 eV, 36% of their mean size (0.32 eV without RPBE)", "signs": "agree"}, "rates": {"about": "By transition-state theory, at kT/h over the highest in free energy of the top and the two sides, with no tunnelling, diffusion or count of equivalent paths. Where two fragments meet, a constant is per site, and is to be multiplied by both coverages. The adsorbate's atoms vibrate harmonically on a rigid slab, with imaginary modes and those under 50 cm⁻¹ raised to that, which understates the entropy of what is loosely bound.", "°C": [200, 300, 400], "forward": {"rev-vdW-DF2_zero_point_change_to_the_top_eV": -0.12, "rev-vdW-DF2_prefactor_over_the_top_at_300_°C_per_s": "1.5e+14", "log10_rate_constant_per_s": {"rev-vdW-DF2": [-10.8, -6.3, -3.1], "r²SCAN+rVV10": [-8.1, -4.0, -1.2], "optB88-vdW": [-11.7, -7.1, -3.8], "RPBE": [-7.5, -3.5, -0.8], "range": [4.2, 3.6, 3.0], "range_without_RPBE": [3.6, 3.1, 2.6]}}, "backward": {"rev-vdW-DF2_zero_point_change_to_the_top_eV": -0.04, "rev-vdW-DF2_prefactor_over_the_top_at_300_°C_per_s": "8.5e+12", "log10_rate_constant_per_s": {"rev-vdW-DF2": [3.2, 4.9, 6.2], "r²SCAN+rVV10": [3.0, 4.7, 6.0], "optB88-vdW": [2.7, 4.5, 5.8], "RPBE": [1.9, 3.9, 5.2], "range": [1.3, 1.0, 1.0], "range_without_RPBE": [0.5, 0.4, 0.4]}}}, "in_rev-vdW-DF2": {"apart": {"chain-C6*": "C to 1 Ni and 2 Si (×2); C to 1 Ni and 1 Si; C to 1 Si (×3)", "CCC*": "C to 1 Si (×2); C to 1 Ni and 2 Si"}, "along_the_path": {"before": {"eV_against_the_top_on_the_structures_mesh": -1.22, "parting_C3–C4_Å": 1.47, "bonded": "C to 1 Ni and 2 Si; C to 1 Si (×4); C to 1 Ni and 1 Si"}, "top": {"eV_against_the_top_on_the_structures_mesh": 0.0, "parting_C3–C4_Å": 2.27, "bonded": "C to 1 Ni and 2 Si; C to 1 Si (×4); C to 1 Ni and 1 Si"}, "after": {"eV_against_the_top_on_the_structures_mesh": -0.28, "parting_C3–C4_Å": 3.18, "bonded": "C to 1 Ni and 2 Si; C to 1 Si (×4); C to 1 Ni and 1 Si"}}, "at_the_top": {"bonds_to_the_slab_Å": {"C1–Si(s)": [1.95, 1.98], "C1–Ni(s)": [2.09], "C2–Si(s)": [2.29], "C3–Si(s)": [1.85], "C4–Si(s)": [1.84], "C4–Ni(s)": [2.1], "C5–Si(s)": [2.24], "C6–Si(s)": [1.84]}, "own_bonds_Å": {"C1–C2": 1.38, "C2–C3": 1.29, "C4–C5": 1.35, "C5–C6": 1.29}, "bader_charge_e": -3.87, "bader_charges_e": {"C1": -1.16, "C2": -0.42, "C3": -0.55, "C4": -0.76, "C5": -0.42, "C6": -0.56}, "work_function_eV": {"clean": 4.74, "with_it": 5.39}, "d_band_centre_of_the_bonded_atoms_when_clean_eV": -2.67, "largest_move_of_a_slab_atom_Å": 0.35, "wavenumbers_cm-1": "303i 139 208 248 277 354 376 392 434 476 501 558 603 606 1079 1165 1651 1703", "structure_Å": "C1 0.00 0.00 1.01; C2 -1.02 -0.78 1.50; C3 -2.01 -1.59 1.68; C4 -1.86 -3.80 1.18; C5 -3.00 -4.35 1.64; C6 -4.16 -4.88 1.87; Ni(s) -0.59 -0.25 -0.98; Si(s) 1.33 -1.12 0.13; Si(s) -0.38 1.78 0.23; Si(s) -2.58 -1.36 -0.06; Ni(s) -2.51 -3.56 -0.80; Si(s) -0.51 -4.54 0.18; Si(s) -4.56 -4.74 0.08"}}, "doubts": ["Some of these results are doubtful; see the notes after them."], "notes_on_the_results": {"doubts": ["chain-C6* moves an atom of the slab by 1.27 Å, so it doesn't simply lie on the face as that was cut."]}, "run_times": ["a search for a fragment's poses with the learned potential PET-MAD (114 atoms): 655 s on 16 vCPUs (AMD EPYC).", "a search for a step's saddles with the learned potential PET-MAD (114 atoms): 719 s on 16 vCPUs (AMD EPYC).", "rev-vdW-DF2 search for a saddle and its ends in our DFT code, with the learned potential PET-MAD choosing the steps (114 atoms): 528 s on 16 vCPUs (AMD EPYC).", "rev-vdW-DF2 relaxation of a slab in our DFT code (108 atoms): 33 s on 16 vCPUs (AMD EPYC).", "rev-vdW-DF2 single point on a slab in our DFT code, with a search for lower electronic states, 3 runs (108 to 114 atoms): 17 to 940 s each on 16 vCPUs (AMD EPYC, Intel Xeon).", "r²SCAN+rVV10 single point on a slab in our DFT code, with a search for lower electronic states, 2 runs (108 to 114 atoms): 141 to 176 s each on 16 vCPUs (AMD EPYC).", "optB88-vdW single point on a slab in our DFT code, with a search for lower electronic states, 2 runs (108 to 114 atoms): 29 to 44 s each on 16 vCPUs (AMD EPYC).", "RPBE single point on a slab in our DFT code, with a search for lower electronic states, 2 runs (108 to 114 atoms): 36 to 47 s each on 16 vCPUs (AMD EPYC).", "searches for saddles and their ends with a learned potential, and not DFT (114 atoms): 31 s on one shared H100.", "rev-vdW-DF2 force constants of an adsorbate by finite differences in our DFT code (114 atoms): 2,062 s on 16 vCPUs (Intel Xeon)."]}